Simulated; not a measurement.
{"series": "AlN with 4 Ca on cation sites and 4 X on cation sites, in a cell of 48 formula units, as a film at -3% strain", "what_changes": "the element X", "about": "These values are gathered from the members' own records, and the series may have further members that aren't given here. A pair of members is compared in the methods that have both. The methods disagree on it if two put it in opposite orders, each by more than any stated margin, and it's otherwise too close to tell if one is within that margin. Signs are counted likewise. A percentage is null where the mean size is within the margin. Agreement between methods doesn't show that they're right.", "quantities": [{"quantity": "the wurtzite phase's gap, in eV", "methods_and_checks": ["DFT, from structures that the learned potential PET-MAD proposed. Each semilocal functional has its own relaxations, and any other method is a single point on those of r²SCAN+rVV10. A film is a bulk cell, strained from its own composition's stress-free wurtzite phase. The gap counts a defect's level. The nearest checks against measurements follow. The HSE06 gap, against AlScN, AlBN, AlYN and ZnMgO films: 12% off on 13 values (mark 10%); the changes are 39% off; 7 of 8 go the right way. This missed our marks."], "members": [{"member": "Ti", "r²SCAN+rVV10": 1.96, "r²SCAN": 1.97, "PBEsol": 1.69, "LDA": 1.67, "HSE06": 2.91}, {"member": "Zr", "r²SCAN+rVV10": 2.62, "r²SCAN": 2.63, "PBEsol": 2.24, "LDA": 2.23, "HSE06": 3.42}, {"member": "Hf", "r²SCAN+rVV10": 2.81, "r²SCAN": 2.83, "PBEsol": 2.39, "LDA": 2.38, "HSE06": 3.62}, {"member": "Si", "r²SCAN+rVV10": 3.79, "r²SCAN": 3.8, "PBEsol": 3.13, "LDA": 3.35, "HSE06": 4.59}], "agreement": {"margin": 0.03, "all methods": {"on_each_member's_sign": {"agree": 4, "disagree": 0}, "on_each_pair's_order": {"agree": 6, "disagree": 0}}, "r²SCAN against r²SCAN+rVV10": {"on_each_member's_sign": {"agree": 4, "disagree": 0}, "on_each_pair's_order": {"agree": 6, "disagree": 0}, "mean_difference": 0.0125, "mean_absolute_difference_as_percent_of_the_mean_size": 0.4, "mean_absolute_difference_in_changes_between_members_as_percent_of_their_mean_size": 0.5}, "PBEsol against r²SCAN+rVV10": {"on_each_member's_sign": {"agree": 4, "disagree": 0}, "on_each_pair's_order": {"agree": 6, "disagree": 0}, "mean_difference": -0.432, "mean_absolute_difference_as_percent_of_the_mean_size": 15.5, "mean_absolute_difference_in_changes_between_members_as_percent_of_their_mean_size": 21.3}, "LDA against r²SCAN+rVV10": {"on_each_member's_sign": {"agree": 4, "disagree": 0}, "on_each_pair's_order": {"agree": 6, "disagree": 0}, "mean_difference": -0.388, "mean_absolute_difference_as_percent_of_the_mean_size": 13.9, "mean_absolute_difference_in_changes_between_members_as_percent_of_their_mean_size": 8.6}, "HSE06 against r²SCAN+rVV10": {"on_each_member's_sign": {"agree": 4, "disagree": 0}, "on_each_pair's_order": {"agree": 6, "disagree": 0}, "mean_difference": 0.84, "mean_absolute_difference_as_percent_of_the_mean_size": 30.1, "mean_absolute_difference_in_changes_between_members_as_percent_of_their_mean_size": 8.1}}}, {"quantity": "the barrier to uniform reversal by the layered hexagonal structure, in meV per formula unit", "methods_and_checks": ["DFT, from structures that the learned potential PET-MAD proposed. Each semilocal functional has its own relaxations, and any other method is a single point on those of r²SCAN+rVV10. A film is a bulk cell, strained from its own composition's stress-free wurtzite phase. A barrier is its top over the starting state, so it leaves out the larger climb from any lower structure on the way. Barriers have no measured values. The nearest checks against measurements follow, for r²SCAN+rVV10. The steepest slope of a uniform reversal's energy against its polarisation, in stress-free cells, against alloy films' coercive fields: 4.0 times as large on 9 values (mark 50%). This missed our marks. In clamped AlScN it's 6 times. Films switch by nuclei and moving walls. That slope's relative changes, against those of coercive fields: the changes are 39% off; 12 of 14 go the right way. This met our marks."], "members": [{"member": "Ti", "r²SCAN+rVV10": 613.7, "r²SCAN": 612.2, "PBEsol": 566.7, "LDA": 580.0, "HSE06": 607.0}, {"member": "Zr", "r²SCAN+rVV10": 582.2, "r²SCAN": 576.1, "PBEsol": 544.7, "LDA": 558.7, "HSE06": 574.3}, {"member": "Hf", "r²SCAN+rVV10": 591.5, "r²SCAN": 586.4, "PBEsol": 552.1, "LDA": 566.4, "HSE06": 584.9}, {"member": "Si", "note": "Its own record lists a doubt. In r²SCAN the band by the layered hexagonal structure settled on another way than in r²SCAN+rVV10, so its top (651.5 meV per formula unit) isn't counted as this route's barrier. In PBEsol the band by the layered hexagonal structure settled on another way than in r²SCAN+rVV10, so its top (636.9 meV per formula unit) isn't counted as this route's barrier. In LDA the band by the layered hexagonal structure settled on another way than in r²SCAN+rVV10, so its top (655.7 meV per formula unit) isn't counted as this route's barrier.", "r²SCAN+rVV10": 688.1, "HSE06": 686.3}], "agreement": {"margin": 2.0, "all methods": {"on_each_member's_sign": {"agree": 4, "disagree": 0}, "on_each_pair's_order": {"agree": 6, "disagree": 0}}, "HSE06 against r²SCAN+rVV10": {"on_each_member's_sign": {"agree": 4, "disagree": 0}, "on_each_pair's_order": {"agree": 6, "disagree": 0}, "mean_difference": -5.75, "mean_absolute_difference_as_percent_of_the_mean_size": 0.9, "mean_absolute_difference_in_changes_between_members_as_percent_of_their_mean_size": 5.4}, "r²SCAN against r²SCAN+rVV10": {"on_each_member's_sign": {"agree": 3, "disagree": 0}, "on_each_pair's_order": {"agree": 3, "disagree": 0}, "mean_difference": -4.23, "mean_absolute_difference_as_percent_of_the_mean_size": 0.7, "mean_absolute_difference_in_changes_between_members_as_percent_of_their_mean_size": 14.6}, "PBEsol against r²SCAN+rVV10": {"on_each_member's_sign": {"agree": 3, "disagree": 0}, "on_each_pair's_order": {"agree": 3, "disagree": 0}, "mean_difference": -41.3, "mean_absolute_difference_as_percent_of_the_mean_size": 6.9, "mean_absolute_difference_in_changes_between_members_as_percent_of_their_mean_size": 30.2}, "LDA against r²SCAN+rVV10": {"on_each_member's_sign": {"agree": 3, "disagree": 0}, "on_each_pair's_order": {"agree": 3, "disagree": 0}, "mean_difference": -27.4, "mean_absolute_difference_as_percent_of_the_mean_size": 4.6, "mean_absolute_difference_in_changes_between_members_as_percent_of_their_mean_size": 32.4}}}, {"quantity": "the barrier on the lowest free path found, in meV per formula unit", "methods_and_checks": ["DFT, from structures that the learned potential PET-MAD proposed. Each semilocal functional has its own relaxations, and any other method is a single point on those of r²SCAN+rVV10. A film is a bulk cell, strained from its own composition's stress-free wurtzite phase. A barrier is its top over the starting state, so it leaves out the larger climb from any lower structure on the way. On a free path the rows of atoms needn't reverse in step, so its barrier depends on the cell's size. The main method is r²SCAN+rVV10. The other methods have only the saddle that is highest in the main one. Barriers have no measured values. The nearest checks against measurements follow, for r²SCAN+rVV10. The steepest slope of a uniform reversal's energy against its polarisation, in stress-free cells, against alloy films' coercive fields: 4.0 times as large on 9 values (mark 50%). This missed our marks. In clamped AlScN it's 6 times. Films switch by nuclei and moving walls. That slope's relative changes, against those of coercive fields: the changes are 39% off; 12 of 14 go the right way. This met our marks."]}, {"quantity": "the polarisation that reverses by the layered hexagonal structure, in μC/cm²", "methods_and_checks": ["DFT, from structures that the learned potential PET-MAD proposed. Each semilocal functional has its own relaxations, and any other method is a single point on those of r²SCAN+rVV10. A film is a bulk cell, strained from its own composition's stress-free wurtzite phase. The nearest checks against measurements follow, for r²SCAN+rVV10. The polarisation, against the remanent one of AlScN, AlBN, AlYN, AlGdN, GaScN and ZnMgO films: 7% off on 15 values (mark 10%); the changes are 37% off; 6 of 6 go the right way. This met our marks."], "members": [{"member": "Ti", "r²SCAN+rVV10": 141.8, "r²SCAN": 141.4, "PBEsol": 141.1, "LDA": 143.4}, {"member": "Zr", "r²SCAN+rVV10": 138.4, "r²SCAN": 138.0, "PBEsol": 137.7, "LDA": 139.9}, {"member": "Hf", "r²SCAN+rVV10": 138.7, "r²SCAN": 138.2, "PBEsol": 138.0, "LDA": 140.2}, {"member": "Si", "r²SCAN+rVV10": 147.2, "r²SCAN": 146.7, "PBEsol": 146.4, "LDA": 149.0}], "agreement": {"margin": 0.3, "all methods": {"on_each_member's_sign": {"agree": 4, "disagree": 0}, "on_each_pair's_order": {"agree": 5, "disagree": 0, "too_close_to_tell": 1}}, "r²SCAN against r²SCAN+rVV10": {"on_each_member's_sign": {"agree": 4, "disagree": 0}, "on_each_pair's_order": {"agree": 5, "disagree": 0, "too_close_to_tell": 1}, "mean_difference": -0.45, "mean_absolute_difference_as_percent_of_the_mean_size": 0.3, "mean_absolute_difference_in_changes_between_members_as_percent_of_their_mean_size": 1.4}, "PBEsol against r²SCAN+rVV10": {"on_each_member's_sign": {"agree": 4, "disagree": 0}, "on_each_pair's_order": {"agree": 5, "disagree": 0, "too_close_to_tell": 1}, "mean_difference": -0.725, "mean_absolute_difference_as_percent_of_the_mean_size": 0.5, "mean_absolute_difference_in_changes_between_members_as_percent_of_their_mean_size": 1.0}, "LDA against r²SCAN+rVV10": {"on_each_member's_sign": {"agree": 4, "disagree": 0}, "on_each_pair's_order": {"agree": 5, "disagree": 0, "too_close_to_tell": 1}, "mean_difference": 1.6, "mean_absolute_difference_as_percent_of_the_mean_size": 1.1, "mean_absolute_difference_in_changes_between_members_as_percent_of_their_mean_size": 3.4}}}]}